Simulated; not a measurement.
{"formula": "Ba2CuGa", "space_group": "P2_1/m", "property": "relaxed structure and formation energy", "method": {"name": "r²SCAN", "program": "dft", "known_error": "On alloys and other crystals with few anions or none in our tests, it missed measured formation enthalpies by 0.05 eV per atom and volumes by 1.5% on average. Its competing phases and elements may have used any of our builds. Put on one zero, their energies agreed within 0.13 meV per atom in nine of ten, but about one magnetic run in fifty ended in another state."}, "notes": ["The hull is built from a list of measured and predicted phases of these elements, in the same method. Most of those were relaxed by a learned potential and then loosely by DFT, which in a few left the potential's cell as it was.", "In our tests the cohesive energies of 22 transition metals missed by 0.4 eV per atom on average, and a compound carries its elements' errors in proportion.", "The states at the Fermi level are averaged over about 0.1 eV.", "A label such as Ba1 counts that element's sites, in the structure's order.", "The formation energy is relative to bcc Ba, fcc Cu and α-Ga."], "caution": "Some of these results are doubtful; see the notes after them.", "values": {"formation_energy_eV_per_atom": -0.242, "energy_above_hull_meV_per_atom": 26, "cohesive_energy_eV_per_atom": 2.94, "band_gap_eV": 0.0, "states_at_fermi_level_per_eV_per_atom": 0.58, "unenhanced_sommerfeld_coefficient_mJ_per_K2_per_mol_of_atoms": 1.37, "density_g_per_cm3": 5.15, "volume_Å3_per_atom": 32.89, "magnetic_order": "none", "dimensions_of_bonding": 3, "is_polar": false, "nearest_neighbours_Å": {"Cu–Ga": 2.43, "Ba–Cu": 3.24}, "neighbours": {"Ba1": "3 Cu (1 at 3.24 and 2 at 3.79 Å), 4 Ga (1 at 3.37, 1 at 3.50 and 2 at 3.67 Å) and 6 Ba (2 at 3.94, 2 at 4.01 and 2 at 4.10 Å)", "Ba2": "4 Cu (1 at 3.28, 1 at 3.30 and 2 at 3.78 Å), 3 Ga (1 at 3.36 and 2 at 3.69 Å) and 6 Ba (4 at 4.10 and 2 at 4.18 Å)", "Cu": "2 Ga at 2.43 Å (144° apart) and 7 Ba (3 at 3.24 to 3.30 and 4 at 3.78 to 3.79 Å)", "Ga": "2 Cu at 2.43 Å (144° apart) and 7 Ba at 3.36 to 3.69 Å"}, "lowest_mixture_of_other_formulas": [{"formula": "Ba8Ga7", "space_group": "P2_13", "share_of_atoms": 0.469, "formation_energy_eV_per_atom": -0.468, "structure_is_from": "the Materials Project"}, {"formula": "BaCu", "space_group": "P6_3/mmc", "share_of_atoms": 0.438, "formation_energy_eV_per_atom": -0.039, "structure_is_from": "the Materials Project"}, {"formula": "BaCuGa", "space_group": "P2_13", "share_of_atoms": 0.094, "formation_energy_eV_per_atom": -0.341, "structure_is_from": "Alexandria"}], "energy_above_that_mixture_meV_per_atom": 26}, "structure": {"cell": {"a": 6.014, "b": 4.626, "c": 9.554, "beta": 98.2}, "sites": [["Ba", "2e", 0.2321, 0.25, 0.4369], ["Ba", "2e", 0.7254, 0.25, 0.9127], ["Cu", "2e", 0.1918, 0.25, 0.7717], ["Ga", "2e", 0.7047, 0.25, 0.2621]], "relaxed_in": "r²SCAN", "before_relaxation": {"source": "a guess, made by putting other elements into a known structure and scaling its cell", "space_group": "P2_1/m", "cell": {"a": 6.371, "b": 4.793, "c": 9.385, "beta": 106.35}, "sites": [["Ba", "2e", 0.2123, 0.25, 0.4279], ["Ba", "2e", 0.7172, 0.25, 0.9288], ["Cu", "2e", 0.1718, 0.25, 0.7776], ["Ga", "2e", 0.659, 0.25, 0.279]]}}, "notes_on_the_results": {"notes": ["DFT reaches this structure both by itself and after a learned potential has taken the relaxation's first steps. No distortion of lower symmetry was looked for, except any that an order of spins or orbitals brings, so the crystal may be unstable against one.", "Another structure of this formula, one from Alexandria in space group Cm, lies 12 meV per atom below the crystal. That structure has a formation energy of −0.254 eV per atom and 39.1 Å³ per atom, and is listed with 4 atoms in its primitive cell. On its own mesh of k-points, that structure's gap is zero in r²SCAN.", "No lower state came from starting with parallel or opposed spins. The relaxation ended with a net 0.08 μB in its cell of 8 atoms, which counts as only a trace, so the final run had no spin."]}, "run_times": {"relaxation_and_ground_state": ["The learned potential PET-MAD, first guess at the structure, which DFT may not use (8 atoms): 9 s on 4 vCPUs (AMD EPYC).", "r²SCAN single point, 10 runs (8 atoms): from 16 s (120 k-points, light settings) to 86 s (120 k-points, spin-polarised, light settings) on 4 vCPUs (Intel Xeon), summing to 5.8 min.", "r²SCAN single point, 3 runs: from 15 s (8 atoms, 336 k-points) to 17 s (16 atoms, 72 k-points, spin-polarised, light settings) on 16 vCPUs, summing to 47 s.", "r²SCAN relaxation (8 atoms, 150 k-points, spin-polarised, 4 steps): 17 s on 16 vCPUs (AMD EPYC).", "r²SCAN relaxation, 2 runs (8 atoms, 60 k-points): 7 s (2 steps) and 20 s (5 steps) on 4 vCPUs.", "r²SCAN single point with band energies (8 atoms, 180 k-points, bands at 256 k-points): 10 s on 16 vCPUs (AMD EPYC).", "Together these used 45 vCPU-minutes."]}}